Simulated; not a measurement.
{"series": "Ru(C2H5)Cp(CO)2* → Ru(cyclo[CCHCHCHCH])(C2H5)(CO)2* + H* (Cp is cyclopentadienyl, C5H5) on Ru(0001)", "what_changes": "the layer that covers the face", "about": "These values are gathered from the members' own records, and the series may have further members that aren't given here. A pair of members is compared in the methods that have both. The methods disagree on it if two put it in opposite orders, each by more than any stated margin, and it's otherwise too close to tell if one is within that margin. Signs are counted likewise. A percentage is null where the mean size is within the margin. Agreement between methods doesn't show that they're right.", "quantities": [{"quantity": "the top above the free molecule, in eV", "methods_and_checks": ["Plane-wave PAW DFT. rev-vdW-DF2 made the structures and vibrations, from starts that learned potentials proposed, and r²SCAN+rVV10, optB88-vdW and RPBE are single points on those structures. optB88-vdW is close kin to rev-vdW-DF2, so their agreement shows little. RPBE has no dispersion, so it binds large fragments too weakly, to the slab and to each other. A star marks what is adsorbed. Energies are electronic, with no zero-point energy unless they say so. PET-MAD ran with D3 dispersion. A covered cell keeps its whole layer, and no barrier to getting through that is counted. Against 15 barriers of small molecules on Ru, Rh, Ir and NiAl, derived from measurements (three are those of functionals that match molecular beams, one of them RPBE), the mean absolute error was 0.41 eV (46% of the mean size) in rev-vdW-DF2, 0.50 (55%) in r²SCAN+rVV10, 0.35 (39%) in optB88-vdW and 0.16 (18%) in RPBE. On average rev-vdW-DF2 put the 7 from the gas 0.56 eV (77%) too low, the 5 splittings on the surface 0.29 eV (31%) too low and the 3 recombinations 0.28 eV (22%) too high. In rev-vdW-DF2, 29 differences between them of over 0.2 eV (0.87 on average) were 58% off, and 86% had the right sign. So rev-vdW-DF2 missed our pass mark (0.2 eV and 25%, with differences under 50% off and 85% right in sign). RPBE met it. Trends between faces are barely tested. No measured case had a halogen, a precursor or a large ligand, or was on Mo or a silicide. That check is of clean faces. Among spectators only two values were checked, water's binding among O on Ru and CO's barrier to burning among O on Rh (with 0.44 of a layer, against the measured 0.5), and the mean absolute error was 0.18 eV (20% of the mean size) in rev-vdW-DF2, 0.33 (37%) in r²SCAN+rVV10, 0.18 (21%) in optB88-vdW and 0.27 (30%) in RPBE. These are too few for a pass."], "members": [{"member": "none", "rev-vdW-DF2": -2.62, "r²SCAN+rVV10": -3.17, "optB88-vdW": -2.34, "RPBE": 0.15}, {"member": "(Cp)*, 2 in the cell, or 1.3 a nm² (Cp is cyclopentadienyl, C5H5)", "rev-vdW-DF2": -2.62, "r²SCAN+rVV10": -3.13, "optB88-vdW": -2.37, "RPBE": 0.26}, {"member": "(Cp)*, 3 in the cell, or 1.9 a nm² (Cp is cyclopentadienyl, C5H5)", "rev-vdW-DF2": -2.57, "r²SCAN+rVV10": -3.09, "optB88-vdW": -2.32, "RPBE": 0.75}, {"member": "C2H5*, 5 in the cell, or 3.1 a nm²", "note": "Its own record lists doubts.", "rev-vdW-DF2": -2.16, "r²SCAN+rVV10": -2.7, "optB88-vdW": -2.08, "RPBE": 1.13}, {"member": "NH*, 6 in the cell, or 3.8 a nm²", "note": "Its own record lists doubts.", "rev-vdW-DF2": -1.86, "r²SCAN+rVV10": -2.29, "optB88-vdW": -1.6, "RPBE": 0.87}, {"member": "C2H5*, 8 in the cell, or 5.0 a nm²", "note": "Its own record lists doubts. ", "rev-vdW-DF2": -0.67, "r²SCAN+rVV10": -1.17, "optB88-vdW": -0.67, "RPBE": 3.45}, {"member": "O*, 8 in the cell, or 5.0 a nm²", "rev-vdW-DF2": -1.76, "r²SCAN+rVV10": -2.19, "optB88-vdW": -1.48, "RPBE": 1.03}, {"member": "CO*, 12 in the cell, or 7.5 a nm²", "rev-vdW-DF2": -1.99, "r²SCAN+rVV10": -2.47, "optB88-vdW": -1.62, "RPBE": 2.27}, {"member": "H*, 12 in the cell, or 7.5 a nm²", "rev-vdW-DF2": -2.4, "r²SCAN+rVV10": -2.92, "optB88-vdW": -2.14, "RPBE": 0.46}, {"member": "NH*, 12 in the cell, or 7.5 a nm²", "note": "Its own record lists doubts. ", "rev-vdW-DF2": -1.48, "r²SCAN+rVV10": -2.09, "optB88-vdW": -1.2, "RPBE": 1.88}, {"member": "H*, 16 in the cell, or 10.1 a nm²", "note": "Its own record lists doubts.", "rev-vdW-DF2": -2.05, "r²SCAN+rVV10": -2.53, "optB88-vdW": -1.79, "RPBE": 0.79}, {"member": "O*, 16 in the cell, or 10.1 a nm²", "note": "Its own record lists doubts.", "rev-vdW-DF2": 0.01, "r²SCAN+rVV10": -0.28, "optB88-vdW": -0.09, "RPBE": 1.82}], "agreement": {"margin": 0.05, "all methods but RPBE": {"on_each_member's_sign": {"agree": 11, "disagree": 0, "too_close_to_tell": 1}, "on_each_pair's_order": {"agree": 62, "disagree": 0, "too_close_to_tell": 4}}, "all methods": {"on_each_member's_sign": {"agree": 0, "disagree": 12}, "on_each_pair's_order": {"agree": 52, "disagree": 10, "too_close_to_tell": 4}}, "r²SCAN+rVV10 against rev-vdW-DF2": {"on_each_member's_sign": {"agree": 11, "disagree": 0, "too_close_to_tell": 1}, "on_each_pair's_order": {"agree": 63, "disagree": 0, "too_close_to_tell": 3}, "mean_difference": -0.488, "mean_absolute_difference_as_percent_of_the_mean_size": 26.4, "mean_absolute_difference_in_changes_between_members_as_percent_of_their_mean_size": 9.8}, "optB88-vdW against rev-vdW-DF2": {"on_each_member's_sign": {"agree": 11, "disagree": 0, "too_close_to_tell": 1}, "on_each_pair's_order": {"agree": 62, "disagree": 0, "too_close_to_tell": 4}, "mean_difference": 0.206, "mean_absolute_difference_as_percent_of_the_mean_size": 12.0, "mean_absolute_difference_in_changes_between_members_as_percent_of_their_mean_size": 15.9}, "RPBE against rev-vdW-DF2": {"on_each_member's_sign": {"agree": 0, "disagree": 11, "too_close_to_tell": 1}, "on_each_pair's_order": {"agree": 52, "disagree": 10, "too_close_to_tell": 4}, "mean_difference": 3.09, "mean_absolute_difference_as_percent_of_the_mean_size": 166.9, "mean_absolute_difference_in_changes_between_members_as_percent_of_their_mean_size": 81.7}}}]}